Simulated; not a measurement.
{"formula": "Nb5GaSi2", "space_group": "I4/mcm", "property": "plasma frequency and Fermi velocity", "method": {"name": "r²SCAN", "program": "The DFT code and BoltzTraP2 26.3.1", "known_error": "In our tests on 28 metals, its plasma frequencies missed the measured ones by 13% in the median and were mostly too high, most of all in the magnets Fe and FeSn, at 1.7 and 2.6 times the measured."}, "notes": ["BoltzTraP2 interpolated the bands from 1352 irreducible k-points. The sums over the Fermi surface are at 300 K, without spin–orbit coupling. The plasma frequency is Drude's, unscreened. All electrons are taken to have one mean free path λ, which isn't calculated. Correlations that make electrons heavier are left out."], "caution": "The crystal's structure or ground state is in some doubt; see the notes after the results.", "structure": {"cell": {"a": 6.638, "c": 11.908}, "sites": [["Nb", "4c", 0, 0, 0], ["Nb", "16l", 0.1657, 0.6657, 0.1478], ["Ga", "4a", 0, 0, 0.25], ["Si", "8h", 0.3712, 0.8712, 0]], "relaxed_in": "r²SCAN", "starting_structure": "a calculated one from the Alexandria database"}, "values": {"plasma_frequency_eV": 2.66, "rms_fermi_velocity_1e5_m_per_s": 4.02, "resistivity_times_mean_free_path_1e-16_ohm_m2": 29.3, "lowest_plasma_frequency_eV": 2.57, "highest_plasma_frequency_eV": 2.83, "resistivity_times_mean_free_path_along_best_axis_1e-16_ohm_m2": 26.3, "resistivity_times_mean_free_path_along_worst_axis_1e-16_ohm_m2": 31.1}, "ground_state": {"method": "r²SCAN", "program": "dft", "energy_above_hull_meV_per_atom": 0, "magnetic_order": "none"}, "notes_on_the_results": {"notes": ["The plasma frequency is 2.57 eV in the ab plane and 2.83 along c, with a root mean square of 2.66. On their own k-mesh, these sums have 0.27 states per eV and atom at the Fermi level.", "The resistivity times λ is 31.1 × 10⁻¹⁶ Ω m² in the ab plane and 26.3 along c, with a harmonic mean of 29.3.", "The remaining notes are on the crystal's structure and ground state.", "Learned potentials relaxed some other structures of this formula and put them higher, and DFT didn't calculate them, so one may still be lower."]}, "run_times": {"this_property": ["r²SCAN single point with band energies, 10 runs (16 atoms, 200 k-points): from 9 s (bands at 38 k-points) to 39 s (bands at 320 k-points) on 16 vCPUs (AMD EPYC), summing to 4.3 min.", "BoltzTraP2, band interpolation and Boltzmann transport, 5 runs (16 atoms): from 3 s (9 bands, 38 irreducible k-points) to 28 s (10 bands, 1,352 irreducible k-points) on 4 vCPUs (AMD EPYC), summing to 47 s.", "Together these used 73 vCPU-minutes."]}}